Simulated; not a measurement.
{"formula": "Gd2B4O9", "space_group": "P-1", "property": "magnetic ordering temperature, exchange couplings and magnons", "method": {"name": "r²SCAN fit to collinear orders' energies, with a classical Monte Carlo", "program": "The DFT code and UppASD 6.0.2", "known_error": "Our tests had too few crystals with such spins to give its error."}, "notes": ["These values belong to the calculated collinear order, which may well not be the real one, and another order would have others.", "The couplings are from the energies of collinear orders, with the relaxed crystal held. 24 runs were made, in cells of up to 60 atoms. The k-meshes have 24 to 36 points.", "The model leaves out anisotropy, which can hold a collinear order against a small gain.", "The Curie–Weiss temperature is much rougher than an ordering temperature, and can have the wrong sign where couplings compete.", "A coupling's neighbours are the number of such pairs that an atom of its first site has, on average.", "With the same couplings, quantum spins S would have mean-field and Curie–Weiss temperatures (S + 1)/S times as large as these classical ones.", "The model leaves out the spins' dipolar energy, which matters where they order at a few kelvin.", "An element's sites are numbered as they come in the structure.", "The remaining notes are on the crystal's structure and ground state.", "The measured crystal that matches it was made under high pressure, and may be only metastable at normal pressure.", "The gap in r²SCAN is typically 20 to 30% too narrow, by our tests.", "r²SCAN can choose the wrong magnetic order, or give one to a crystal that really has none."], "caution": "The crystal's structure or ground state is in some doubt; see the notes after the results.", "structure": {"cell": {"a": 6.2, "b": 6.482, "c": 7.522, "alpha": 102.28, "beta": 97.06, "gamma": 102.55}, "sites": [["Gd", "2i", 0.0475, 0.0917, 0.2847], ["Gd", "2i", 0.3868, 0.6774, 0.3586], ["B", "2i", 0.1264, 0.3566, 0.6527], ["B", "2i", 0.1617, 0.6786, 0.9256], ["B", "2i", 0.2296, 0.3345, 0.981], ["B", "2i", 0.4949, 0.1487, 0.188], ["O", "2i", 0.0051, 0.7855, 0.0177], ["O", "2i", 0.0412, 0.5359, 0.7485], ["O", "2i", 0.0768, 0.8159, 0.4425], ["O", "2i", 0.2615, 0.2642, 0.7908], ["O", "2i", 0.2728, 0.5691, 0.0388], ["O", "2i", 0.2787, 0.4062, 0.5255], ["O", "2i", 0.3135, 0.864, 0.8805], ["O", "2i", 0.3604, 0.2818, 0.1401], ["O", "2i", 0.4337, 0.0482, 0.3226]], "relaxed_in": "r²SCAN", "starting_structure": "a measured one from the Crystallography Open Database"}, "values": {"neel_temperature_K": null, "mean_field_temperature_K": null, "curie_weiss_temperature_K": -3.0, "model_keeps_the_order": false, "magnon_bandwidth_meV": null, "mean_spins_with_what_they_induce_μB": {"Gd1": 7.0, "Gd2": 7.0}, "chief_couplings": [{"pair": "Gd1–Gd1", "distance_Å": 3.75, "neighbours": 1, "spins": "opposed", "J_meV": -0.42}, {"pair": "Gd1–Gd1", "distance_Å": 4.13, "neighbours": 1, "spins": "opposed", "J_meV": 0.02}, {"pair": "Gd1–Gd2", "distance_Å": 3.81, "neighbours": 1, "spins": "opposed", "J_meV": -0.15}, {"pair": "Gd1–Gd2", "distance_Å": 3.84, "neighbours": 1, "spins": "opposed", "J_meV": -0.09}, {"pair": "Gd1–Gd2", "distance_Å": 3.93, "neighbours": 1, "spins": "parallel", "J_meV": -0.1}, {"pair": "Gd1–Gd2", "distance_Å": 4.3, "neighbours": 1, "spins": "parallel", "J_meV": -0.01}, {"pair": "Gd1–Gd2", "distance_Å": 4.55, "neighbours": 1, "spins": "opposed", "J_meV": 0.0}, {"pair": "Gd1–Gd2", "distance_Å": 5.88, "neighbours": 1, "spins": "parallel", "J_meV": -0.01}, {"pair": "Gd1–Gd2", "distance_Å": 6.16, "neighbours": 1, "spins": "opposed", "J_meV": 0.0}, {"pair": "Gd2–Gd2", "distance_Å": 3.81, "neighbours": 1, "spins": "opposed", "J_meV": -0.31}, {"pair": "Gd2–Gd2", "distance_Å": 4.11, "neighbours": 1, "spins": "opposed", "J_meV": -0.11}, {"pair": "Gd2–Gd2", "distance_Å": 5.71, "neighbours": 1, "spins": "opposed", "J_meV": -0.02}]}, "ground_state": {"method": "r²SCAN", "program": "dft", "energy_above_hull_meV_per_atom": 0, "magnetic_order": "antiferromagnetic", "kind_of_order_is_decided_in_this_method": false}, "notes_on_the_results": {"notes": ["They are fitted to E = −Σ J e·e over pairs of unit vectors, so a positive J favours parallel spins. There are 16 couplings, out to 6.2 Å, which take in those of longer bonds. Of the couplings, 4 are too small to tell from none, and taken as none. The fit misses the energies by 0.00 meV per spin, where those energies span 0.66 meV per spin.", "All of one atom's couplings add up to: Gd1 +0.51, Gd2 +0.56 meV. In such a sum each counts as positive where it favours this order. In the model, parallel spins lie 0.66 meV per spin above this order, with the structure held.", "Cooled in UppASD, the model ends in another collinear order, 0.01 meV per spin below this order. That gain is 5.4% of the cooled state's energy. In that state the Gd1–Gd1 pairs at 4.13 Å that are opposed in this order have a mean cosine of +1.00, and the Gd1–Gd2 pairs at 5.88 Å that are parallel in this order have a mean cosine of −1.00.", "In a classical Monte Carlo (UppASD) the cooled state orders at 0.78 K, against 2.2 K in mean field. Since that state isn't the collinear order that was calculated, neither of its temperatures is given as a value.", "The remaining notes are on the crystal's structure and ground state.", "The magnetic order is undecided, since the lowest states are too close to rank with confidence.", "The gap depends on the order: in r²SCAN and on the same k-points, another state, with a net moment of 7.0 μB per formula unit, has a gap that is 0.05 eV narrower."]}, "run_times": {"this_property": ["r²SCAN single point, 24 runs (spin-polarised): from 13 s (30 atoms, 36 k-points) to 43 s (60 atoms, 24 k-points) on 16 vCPUs, summing to 10 min.", "UppASD, classical Heisenberg Monte Carlo temperature scan with the model's ground state (4 spins and 19 couplings per cell, supercells of some thousands of spins): 22 s on 16 vCPUs (AMD EPYC).", "Together these used 2.8 vCPU-hours."]}}